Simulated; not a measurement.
{"formula": "Ba2InTaS6", "space_group": "P2_1/c", "property": "effective masses", "method": {"name": "r²SCAN+rVV10 without spin–orbit coupling or phonons, as the bare bands' conductivity masses, averaged over each edge's carriers at 300 K", "program": "The DFT code and BoltzTraP2 26.3.1", "known_error": "In our tests against HSE06 with spin–orbit coupling, r²SCAN's mean masses were 8% off for the electrons of 12 semiconductors and 13% off for the holes of nine, which were mostly too light."}, "notes": ["A carrier's mass is the harmonic mean over directions.", "The distance to the next band is the least at one k-point, among the states within 0.1 eV of the edge.", "Spin–orbit coupling on its heavy atoms can change the masses markedly.", "Coordinates of k are in the reciprocal axes of the conventional cell.", "The remaining notes are on the crystal's structure and ground state.", "The gap in r²SCAN+rVV10 is typically 20 to 30% too narrow, by our tests."], "values": {"electron_mass_mₑ": 0.52, "electron_masses_by_direction_mₑ": {"along b": 0.49, "at 6° from the normal to the bc plane": 0.51, "at 6° from c": 0.54}, "electron_density_of_states_mass_mₑ": 0.8, "effective_density_of_conduction_states_at_300_K_per_cm3": 1.8e+19, "conduction_bottom_at": "zone-boundary point k = (0.5, 0.5, −0.5)", "distance_to_the_next_conduction_band_eV": 0.0, "hole_mass_mₑ": 2.0, "hole_masses_by_direction_mₑ": {"along b": 1.6, "at 14° from c": 1.9, "at 14° from the normal to the bc plane": 3.1}, "hole_density_of_states_mass_mₑ": 4.2, "effective_density_of_valence_states_at_300_K_per_cm3": 2.2e+20, "valence_top_at": "near k = (0.21, 0, −0.14)", "distance_to_the_next_valence_band_eV": 0.0}, "structure": {"cell": {"a": 6.936, "b": 7.019, "c": 12.107, "beta": 124.91}, "sites": [["Ba", "4e", 0.2619, 0.0559, 0.749], ["In", "2a", 0, 0, 0], ["Ta", "2d", 0.5, 0, 0.5], ["S", "4e", 0.1921, -0.0018, 0.2591], ["S", "4e", 0.2512, 0.699, 0.0353], ["S", "4e", 0.3359, 0.2128, 0.0335]], "relaxed_in": "r²SCAN+rVV10", "starting_structure": "a calculated one from the Alexandria database"}, "ground_state": {"method": "r²SCAN+rVV10", "program": "dft", "energy_above_hull_meV_per_atom": 69, "magnetic_order": "none"}, "notes_on_the_results": {"notes": ["Two bands meet at the conduction bottom, to within 5 meV.", "The interpolation failed our checks on a uniform k-mesh of 120 points, so these masses are from one of 294, with any finer points near the band edges."]}, "run_times": {"this_property": ["r²SCAN+rVV10 single point with band energies, 12 runs (20 atoms, 24 k-points): from 12 s (bands at 39 k-points) to 70 s (bands at 770 k-points) on 16 vCPUs (AMD EPYC), summing to 6.8 min.", "r²SCAN+rVV10 single point with band energies, 2 runs (20 atoms, 24 k-points, bands at 1 k-point): 15 to 17 s each on 4 vCPUs.", "BoltzTraP2, band interpolation and Boltzmann transport (20 atoms, 10 bands, 553 irreducible k-points): 24 s on 4 vCPUs (AMD EPYC).", "BoltzTraP2, band interpolation and Boltzmann transport (20 atoms, 10 bands, 2,162 irreducible k-points): 94 s on 32 vCPUs (AMD EPYC).", "Together these used 2.7 vCPU-hours."]}}